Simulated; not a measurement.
{"formula": "BiCdO2At", "space_group": "P2_1/m", "property": "relaxed structure and formation energy", "method": {"name": "r²SCAN+rVV10", "program": "dft", "known_error": "On compounds with a large volume per atom in our tests, it missed measured formation enthalpies by 0.06 eV per atom and volumes by 1.7% on average."}, "notes": ["A learned potential took the relaxation's first steps, and DFT finished it. No distortion of lower symmetry was looked for, except any that an order of spins or orbitals brings, so the crystal may be unstable against one.", "The values with spin–orbit coupling rest on a further run, with no atom moved. All the others leave it out. In our tests on four compounds of Pb, formation energies lay 0.12 eV per atom below measured enthalpies on average without the coupling, and 0.03 below with it.", "The hull is built from a list of measured and predicted phases of these elements, in the same method. Most of those were relaxed by a learned potential and then loosely by DFT, which in a few left the potential's cell as it was.", "A label such as O1 counts that element's sites, in the structure's order.", "Nearly all the compounds of At from which the hull is built are copies of like elements' compounds, so a missing competing phase is likelier than usual.", "Spin–orbit coupling, left out unless a result names it, is strong in At. In our r²SCAN tests it raised four astatides' formation energies by 0.2 eV per At atom, lowered KAtF₄'s by as much, and narrowed the astatides' gaps by up to 0.9 eV.", "Astatine has no stable isotope, so this crystal is radioactive.", "The gap of an oxide of Zn, Cd, In or tetravalent Sn in r²SCAN+rVV10 is often half the real one.", "With spin–orbit coupling a gap in r²SCAN+rVV10 is usually too narrow, so it needn't be nearer the real one than the gap without."], "values": {"formation_energy_eV_per_atom": -1.119, "energy_above_hull_meV_per_atom": 7, "band_gap_eV": 1.98, "gap_is_direct": false, "least_direct_gap_eV": 2.17, "density_g_per_cm3": 8.27, "volume_Å3_per_atom": 22.62, "magnetic_order": "none", "formation_energy_with_spin_orbit_eV_per_atom": -1.002, "band_gap_with_spin_orbit_eV": 1.18, "least_direct_gap_with_spin_orbit_eV": 1.41, "dimensions_of_bonding": 3, "is_polar": false, "nearest_neighbours_Å": {"Bi–O": 2.15, "Cd–O": 2.26, "Cd–At": 2.94}, "neighbours": {"Bi": "4 O (1 at 2.15, 1 at 2.23 and 2 at 2.29 Å), 2 Cd at 3.51 Å and 3 At (2 at 3.53 and 1 at 3.57 Å)", "Cd": "4 O (1 at 2.26, 2 at 2.28 and 1 at 2.40 Å) and 1 At at 2.94 Å [distorted CdO₄At square pyramid]", "O1": "1 Bi at 2.15 Å and 3 Cd (1 at 2.26 and 2 at 2.28 Å)", "O2": "3 Bi (1 at 2.23 and 2 at 2.29 Å) and 1 Cd at 2.40 Å", "At": "1 Cd at 2.94 Å and 3 Bi (2 at 3.53 and 1 at 3.57 Å)"}, "shortest_distances_of_other_pairs_Å": {"Cd–Cd": 3.35, "Bi–Bi": 3.63}, "lowest_mixture_of_other_formulas": [{"formula": "Bi4O5At2", "space_group": "P2_1", "share_of_atoms": 0.55, "formation_energy_eV_per_atom": -1.188, "structure_is_by_analogy": true}, {"formula": "CdO", "space_group": "Fm-3m", "share_of_atoms": 0.3, "formation_energy_eV_per_atom": -1.313, "structure_is_from": "the Materials Project"}, {"formula": "CdAt2", "space_group": "R-3m", "share_of_atoms": 0.15, "formation_energy_eV_per_atom": -0.52, "structure_is_by_analogy": true}], "energy_above_that_mixture_meV_per_atom": 7}, "structure": {"cell": {"a": 7, "b": 4.24, "c": 7.7, "beta": 98.14}, "sites": [["Bi", "2e", 0.1625, 0.25, 0.3979], ["Cd", "2e", 0.1278, 0.25, 0.893], ["O", "2e", -0.0083, 0.25, 0.1428], ["O", "2e", 0.9618, 0.25, 0.5978], ["At", "2e", 0.5131, 0.25, 0.7822]], "relaxed_in": "r²SCAN+rVV10", "before_relaxation": {"source": "a guess, made by putting other elements into another crystal's structure, with its cell estimated from like compounds, by learned potentials and a fit to DFT's volumes", "space_group": "P2_1/m", "cell": {"a": 7.245, "b": 4.287, "c": 7.734, "beta": 92.24}, "sites": [["Bi", "2e", 0.162, 0.25, 0.3894], ["Cd", "2e", 0.1064, 0.25, 0.8753], ["O", "2e", 0.0037, 0.25, 0.1478], ["O", "2e", 0.9587, 0.25, 0.5985], ["At", "2e", 0.4872, 0.25, 0.7685]]}}, "notes_on_the_results": {"notes": ["Through its 4 O, Bi shares edges with 2 Bi and 2 Cd, and corners with 2 Bi (Bi–O–Bi 135°) and 2 Cd. Through its 4 O, Cd shares edges with 2 Bi and 2 Cd, and corners with 2 Bi and 2 Cd (Cd–O–Cd 137°). That count leaves out At.", "The strongest bonds, judged by their lengths, form layers, but the longer bonds between those, of which the shortest is Bi–At at 3.53 Å, add up to enough for the network to count as three-dimensional. They wouldn't if all were about 0.1 Å longer, so calling it three-dimensional says little about how firmly the layers hold.", "The formation energy is relative to rhombohedral Bi, hcp Cd, O₂ molecules and solid At₂ (a calculated form, as the solid has never been made).", "Another structure of this formula, one built by analogy with a form of BiCdO₂I, in space group I4mm, lies 24 meV per atom above the crystal.", "The relaxed crystal is itself among the listed phases, one built by analogy with a form of BiCdO₂I.", "No moments survive from a start with parallel spins.", "The band gap is indirect, from Γ to the zone-boundary point k = (0, 0, 0.5). The least direct gap lies at the zone-boundary point k = (0, 0, 0.5). Here k is in the reciprocal axes of the conventional cell."]}, "run_times": {"relaxation_and_ground_state": ["The learned potential PET-MAD, first guess at the structure, which DFT may not use (10 atoms): 11 s on 4 vCPUs (AMD EPYC).", "r²SCAN+rVV10 single point, 2 runs (10 atoms): 26 s (32 k-points) and 1.7 min (48 k-points, spin-polarised) on 4 vCPUs (Intel Xeon).", "r²SCAN+rVV10 relaxation, unconverged (10 atoms, 48 k-points, 30 steps): 3.2 min on 16 vCPUs (Intel Xeon).", "r²SCAN+rVV10 relaxation, 2 runs (10 atoms): 11 s (180 k-points, 2 steps) and 81 s (48 k-points, 10 steps) on 16 vCPUs.", "r²SCAN+rVV10 single point with band energies, 2 runs (10 atoms, 48 k-points): 11 s (bands at 56 k-points) and 15 s (bands at 114 k-points) on 16 vCPUs (Intel Xeon).", "r²SCAN+rVV10 single point with band energies (10 atoms, 48 k-points, bands at 20 k-points): 28 s on 4 vCPUs (Intel Xeon).", "r²SCAN+rVV10+SOC single point with band energies, 2 runs (10 atoms, 32 k-points): 55 s (bands at 13 k-points) and 4.2 min (with a search for the band edges over many further k-points) on 16 vCPUs (Intel Xeon).", "Together these used 2.9 vCPU-hours."]}}